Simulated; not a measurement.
{"film": "amorphous InGaZnO₄ of low density (5.24 g/cm³)", "defect": "one added H", "method": "Plane-wave PAW DFT in VASP 6.6.1, with the potentials In_d, Ga_d_GW, Zn, O and H, at 450 eV, in a periodic amorphous cell of about 72 metal atoms, made self-consistent at the one k-point (¼, ¼, ¼). Each run begins with a rough one in PBEsol, which in a charged cell gives a BRMIX warning, as it starts from neutral atoms. Every run is a single point at a structure that r²SCAN relaxed in our DFT code, in a cell that a learned potential had quenched. A defect's structure is a minimum from a search about one site. It needn't be the lowest there, nor its charge the stable one. The cell has one defect for about 100 O, and a uniform background cancels any charge. Its O are matched to the perfect film's by the least movement, which also names any vacant site, and a distance from the defect is from the nearest of that site and its H. r²SCAN and LAK are meta-GGAs, and HSE06 is a screened hybrid. A shift is a core electron's binding energy, as XPS sees it, less its element's mean in the perfect cell. An initial-state shift has no hole, and is that of the depth of r²SCAN's 1s level, for the metals too. A shift with the hole comes from the cost in total energy of taking an electron from one atom's O 1s, In 3d, Ga 2p or Zn 2p shell and out of the cell, while the valence electrons relax, without spin, and the atoms and the other core electrons are held. That cost less the 1s level's depth is set against its mean over eight O, or two atoms of that metal, drawn at random from the perfect cell, and the difference is added to the initial-state shift. A defect's cell is aligned with the perfect one on the levels of the half of the atoms that lie furthest from the defect. The atoms described are any hydroxyl's O, the nearest metal to any H on metal and, where electrons are trapped, the nearby metal or pair of metals whose spheres gain most s electrons in r²SCAN. Beside an H, those must also match the metals that hold the electrons in our DFT code. If that leaves no O or no metal, the most changed one is added, which is that within 4 Å whose 1s level the defect moves most, up or down. In, Ga and Zn count as bonded to O within 2.65, 2.35 and 2.5 Å, and to H within 2.45, 2.2 and 2.25, and H to O within 1.3.", "film's_making": "The film is modelled by 8 cubic, periodic and stoichiometric cells of 168 atoms, with no surface and no hydrogen of their own. A learned potential cooled each from a melt, at 10 K/ps from 1,900 to 700 K, in a swollen box that it then released, which left it less dense, with wider voids. r²SCAN relaxed the cells to zero pressure, though a cube keeps a shear stress of about 1 GPa, and aged them: it put a vacancy (neutral, and +2) or a proton at each O, or a hydride beside each metal atom, relaxed, undid that and relaxed again, and kept any form that was over 0.04 eV lower with no O–O or metal–metal bond. A wider search can still find lower ones. A sputtered or ALD film isn't made so, and its structure may differ.", "known_errors": "An initial-state shift can have the wrong sign beside a defect: in our first 450 or so defects, r²SCAN's hole added 0.4 to 1.0 eV at a hydroxyl, and took 0.3 to 1.0 eV from a metal with trapped electrons, 0.2 ± 0.1 from a hydride's metal and 0.1 ± 0.2 from an O beside a vacancy. Beside a charged defect that was alone, with no free carriers, the shifts would be roughly 0.2 eV higher for each positive charge and lower for each negative one, which can be 100% of them, and that isn't added. The few drawn atoms leave the zero of the shifts with a hole unsure by about 0.04 eV, or 8% of a shift of 0.5 eV. In five defects' cells, a cutoff of 600 eV or four k-points moved r²SCAN's shifts by at most 0.01 eV, or 2% of their mean size. Between gases, such shifts were within about 5% of those of PySCF with all electrons, though each metal had only two or three gases. No larger cell was tried, and no second code has repeated a film.", "lab_check": "Against hydroxyls' measured O 1s shifts in eight crystalline hydroxides and oxyhydroxides, r²SCAN's were 14% (0.16 eV) off on average, mostly too small, which passes our bar of 25%. LAK's and HSE06's were 12% off. In amorphous InGaZnO₄, ZnGa₂O₄ and ZnAl₂O₄, seven separations of O 1s from a metal's line, less the same in that metal's own oxide, were 92% (0.23 eV) off in r²SCAN, which misses that bar, though the sources themselves scatter by 0.1 to 0.3 eV. The shifts of metal–metal bonds in GaSe and InSe had the right sign and were 33% too small, but are too few for a test. No shift at a vacancy or a hydride was checked.", "series": "XPS shifts: added H atoms in amorphous InGaZnO₄ of low density (5.24 g/cm³)", "cell": {"name": "cell 2, site 98", "atoms_with_no_defect": "In24 Ga24 Zn24 O96", "side_Å": 13.11, "film's_density_g/cm³": 5.24}, "charge": "+1", "hydrogen_is": "a hydroxyl", "atoms_within_4_Å_of_the_defect_or_described_below,_by_their_numbers_in_this_cell,_xyz_in_Å": "H 168: 0.00 0.00 0.00; O 144: 0.13 -0.95 0.11; In 7: -0.26 -1.95 -1.74; In 17: -1.51 -1.99 1.08; O 94: 2.31 1.35 -0.51; O 118: -2.67 -0.22 1.16; O 99: -1.50 2.54 -0.38; O 116: 1.49 -1.06 -2.40; Ga 41: -2.39 1.60 0.95; O 98: 1.43 1.05 2.53; Ga 44: 2.68 0.94 1.24; Zn 59: 2.85 -0.52 -1.14; O 106: -1.54 -0.54 -2.68; O 72: -2.40 -2.30 -0.80; O 147: -0.50 -2.11 2.83; O 140: 3.57 -0.67 0.67; Ga 40: -3.16 -0.90 -1.81; O 148: 0.07 -3.76 -0.28; O 119: -1.64 2.28 2.52; Zn 49: 0.30 2.69 2.66; O 154: -3.70 0.78 -1.26", "atoms": [{"line": "O 1s of atom 144", "is": "a hydroxyl's O", "neighbours_(and_how_many_O_each_metal_has)": "In at 2.14 Å (6 O), In at 2.17 Å (5 O); H at 0.967 Å", "from_the_defect_Å": 0.97, "in_the_perfect_film": "Zn at 1.97 Å (5 O), In at 2.06 Å (5 O), In at 2.06 Å (5 O)", "moved_from_there_Å": 0.53, "initial-state_shift_in_r²SCAN_eV": 0.4, "of_which_the_change_from_the_perfect_film_eV": 1.14, "shift_with_the_hole_eV": {"r²SCAN": 1.17, "LAK": 1.31, "HSE06": 1.19}}, {"line": "Zn 2p of atom 59", "is": "the most changed metal within 4 Å", "neighbours": "O at 1.93, 1.96, 2.05 and 2.18 Å; nearest metal Ga at 2.78 Å", "from_the_defect_Å": 3.12, "in_the_perfect_film": "O at 1.93, 1.97, 1.98, 2.25 and 2.39 Å; nearest metal Ga at 2.72 Å", "moved_from_there_Å": 0.98, "initial-state_shift_in_r²SCAN_eV": 0.48, "of_which_the_change_from_the_perfect_film_eV": 0.51, "shift_with_the_hole_eV": {"r²SCAN": 0.63, "LAK": 0.64, "HSE06": 0.67}}], "other_atoms_within_4_Å": {"columns": "the atom (and its neighbours), its distance from the defect in Å, its initial-state shift in r²SCAN, and the change in that from the perfect film, in eV", "rows": ["In 7 (6 O, was 5 O) 2.63 -0.17 0.20", "In 17 (5 O) 2.72 0.12 0.28", "O 94 (Ga2Zn) 2.72 0.16 0.35", "O 118 (InGaZn) 2.92 -0.07 0.04", "O 99 (In2Ga) 2.98 0.17 -0.10", "O 116 (InGaZn) 3.02 0.15 0.20", "Ga 41 (4 O) 3.03 0.14 -0.03", "O 98 (InGaZn) 3.10 0.40 0.10", "Ga 44 (4 O) 3.10 0.29 0.24", "O 106 (InGa2) 3.14 -0.12 -0.13", "O 72 (In2GaZn) 3.42 0.14 0.05", "O 147 (In2Ga) 3.57 0.47 0.13", "O 140 (In2GaZn) 3.69 0.50 0.29", "Ga 40 (4 O) 3.75 -0.06 -0.12", "O 148 (In2Ga, was InGaZn) 3.77 -0.13 0.28", "O 119 (Ga2Zn) 3.78 0.03 0.03", "Zn 49 (4 O) 3.80 0.01 0.03", "O 154 (InGaZn) 3.98 -0.15 -0.10"]}, "initial-state_shifts_in_r²SCAN_of_the_cell's_95_O_other_than_a_hydroxyl's": {"mean_change_from_the_perfect_film_of_the_12_within_4_Å_eV": 0.09, "greatest_eV": {"here": 0.94, "at_the_same_sites_in_the_perfect_film": 0.97}, "number_over_+0.8_eV": {"here": 1, "at_the_same_sites_in_the_perfect_film": 1}}, "rough_addition_to_the_shifts_beside_the_defect_if_it_were_alone,_with_no_background_or_free_carriers,_as_a_point_charge_in_the_film's_calculated_static_permittivity_eV": 0.26, "mean_seconds_for_one_hole_on_16_vCPUs,_with_the_last_two_starting_from_r²SCAN's_orbitals": {"the start in PBEsol": 255, "r²SCAN": 402, "LAK": 447, "HSE06": 2516}, "run_times": ["r²SCAN ground state, with core levels and field gradients, in VASP, 2 runs (168 to 169 atoms): 1,088 to 1,613 s each on 16 vCPUs (AMD EPYC).", "single points with a core hole in r²SCAN, then LAK, then HSE06, in VASP, 2 runs (169 atoms): 3,473 to 3,771 s each on 16 vCPUs (AMD EPYC, Intel Xeon).", "LAK ground state, with core levels and field gradients, in VASP (169 atoms): 982 s on 16 vCPUs (AMD EPYC).", "HSE06 ground state, with core levels and field gradients, in VASP (169 atoms): 3,185 s on 16 vCPUs (Intel Xeon)."]}